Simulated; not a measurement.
{"formula": "Rb4CuF7", "space_group": "C2/m", "property": "electric field gradients and quadrupole couplings", "method": {"name": "r²SCAN", "program": "dft", "known_error": "In our tests on 74 crystals, none a known magnet or with a U, 83 quadrupole couplings lay typically 10% from the measured ones, but small ones can be far off, and in four salts with nearly degenerate d orbitals Fe's Mössbauer splittings were mostly 1.6 to 3 times too large."}, "notes": ["The gradients are for atoms at rest. Vzz is the tensor's principal value of largest size. A coupling is the size of eQVzz/h, for the isotope's tabulated quadrupole moment Q (Stone, IAEA, INDC(NDS)-0833, 2021). A site's number counts its element's sites in the structure's order.", "The gradients are those of the magnetic state, whose order, uneven filling of the orbitals or slight distortion can give a site a gradient or an asymmetry that the structure's symmetry forbids. Where it makes a site's atoms differ, the largest is given. An NQR line leaves out the hyperfine field of that order, which would split it.", "The remaining notes are on the crystal's structure and ground state.", "r²SCAN can choose the wrong magnetic order, or give one to a crystal that really has none."], "caution": "Some of these results are doubtful; see the notes after them.", "values": {"sites": {"Rb1": {"Vzz_1e21_V_per_m2": 6.98, "asymmetry": 0.2, "isotope": "87Rb", "quadrupole_coupling_size_MHz": 22.5, "highest_NQR_line_MHz": 11.3}, "Rb2": {"Vzz_1e21_V_per_m2": 5.89, "asymmetry": 0.83, "isotope": "87Rb", "quadrupole_coupling_size_MHz": 19.0, "highest_NQR_line_MHz": 10.5}, "Cu": {"Vzz_1e21_V_per_m2": 11.4, "asymmetry": 0.13, "Vzz_axis": "along b (towards a neighbouring F)", "isotope": "63Cu", "quadrupole_coupling_size_MHz": 60.7, "highest_NQR_line_MHz": 30.4}, "F1": {"Vzz_1e21_V_per_m2": 20.6, "asymmetry": 0.02}, "F2": {"Vzz_1e21_V_per_m2": 13.6, "asymmetry": 0.03}, "F3": {"Vzz_1e21_V_per_m2": 13.9, "asymmetry": 0.04}, "F4": {"Vzz_1e21_V_per_m2": 0.39, "asymmetry": 0.46}}}, "structure": {"cell": {"a": 14.638, "b": 4.005, "c": 9.47, "beta": 122.41}, "sites": [["Rb", "4i", 0.2808, 0, 0.6831], ["Rb", "4i", 0.4363, 0, 0.2536], ["Cu", "2a", 0, 0, 0], ["F", "2b", 0, 0.5, 0], ["F", "4i", 0.0615, 0, 0.23], ["F", "4i", 0.1379, 0, 0.03], ["F", "4i", 0.3634, 0, 0.4617]], "relaxed_in": "r²SCAN", "starting_structure": "a calculated one from the Alexandria database"}, "ground_state": {"method": "r²SCAN", "program": "dft", "energy_above_hull_meV_per_atom": 62, "magnetic_order": "antiferromagnetic"}, "notes_on_the_results": {"notes": ["By Löwdin's projections, Cu's d orbitals hold 8.80 electrons, and dxy + dx²−y² − (dxz + dyz)/2 − dz² is +0.06, with z along the axis of Vzz. These counts move charge from anions to cations, so they compare only between sites with like neighbours, and to about 0.03 electron. A positive imbalance makes Vzz more positive, but uneven p orbitals, which aren't counted, often outweigh it.", "Where the asymmetry is near 1, Vzz's sign and axis say little.", "The remaining notes are on the crystal's structure and ground state.", "Without a U, the gap in r²SCAN of a compound with moments on an open d shell can be several times too narrow."]}, "run_times": {"this_property": ["r²SCAN single point with electric field gradients (24 atoms, 96 k-points, spin-polarised): 54 s on 16 vCPUs (AMD EPYC).", "r²SCAN single point (24 atoms, 96 k-points, spin-polarised): 53 s on 16 vCPUs (AMD EPYC).", "Together these used 29 vCPU-minutes."]}}